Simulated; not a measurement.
{"formula": "KBr", "space_group": "Fm-3m", "property": "band gap under pressure", "method": {"name": "r²SCAN+rVV10, from cells of slightly less and more volume with the shape and atoms relaxed, at 0 K", "program": "dft", "known_error": "In our tests of r²SCAN on nine mostly stiff crystals without moments, the gap's dE/d ln V was on average 1.0 eV from the measured one and its dE/dP 7 meV per GPa, though a soft crystal's error per GPa can be many times that."}, "notes": ["The remaining notes are on the crystal's structure and ground state.", "The gap of a halide in r²SCAN+rVV10 is typically 25 to 35% too narrow, by our tests."], "caution": "The crystal's structure or ground state is in some doubt; see the notes after the results.", "structure": {"cell": {"a": 6.54}, "sites": [["K", "4a", 0, 0, 0], ["Br", "4b", 0.5, 0.5, 0.5]], "relaxed_in": "r²SCAN+rVV10", "starting_structure": "a measured one from the Crystallography Open Database"}, "values": {"gap_slope_with_pressure_meV_per_GPa": 169, "gap_slope_with_log_volume_eV": -2.98, "least_direct_gap_slope_with_log_volume_eV": -2.98, "hydrostatic_bulk_modulus_GPa": 17.6}, "measured": ["The measured bulk modulus is 15.4 GPa (quoted by Toher et al., arXiv:1611.05714, 2016).", "Crystals usually soften as they warm, so a modulus that is measured at room temperature tends to lie below the true one at 0 K.", "Measured: bulk modulus 14.8 GPa (NaCl structure, 298 K, adiabatic).", "Measured: bulk modulus 15.2 GPa.", "Measured: bulk modulus 15.2 GPa (295 K, average of room-temperature measurements in Landolt-Börnstein).", "Measured: pressure slope of the gap 180 meV/GPa (NaCl structure, from shift of lowest exciton absorption peak, up to 3 kbar, UV absorption under pressure).", "Measured: pressure slope of the gap 180 meV/GPa (NaCl structure, from exciton energy shift)."], "ground_state": {"method": "r²SCAN+rVV10", "program": "dft", "energy_above_hull_meV_per_atom": 0, "band_gap_eV": 5.05, "magnetic_order": "none"}, "notes_on_the_results": {"notes": ["With 2% less and more volume (steps of 0.02 in ln V), and the shape and atoms relaxed, the pressure changes by +0.37 and −0.34 GPa, which is a bulk modulus of 17.6 GPa.", "The r²SCAN+rVV10 gap changes by +60 meV when squeezed and by −59 meV when stretched, so dE/d ln V is −2.98 eV and dE/dP is 168.7 meV per GPa.", "The gap stays direct, so the least direct gap has nearly the same slope.", "The remaining notes are on the crystal's structure and ground state.", "Learned potentials relaxed some other structures of this formula and put them higher, and DFT didn't calculate them, so one may still be lower."]}, "run_times": {"this_property": ["r²SCAN+rVV10 relaxation in a fixed cell, 3 runs (2 atoms, 8×8×8 k-mesh, 1 step): 5 s each on 4 vCPUs (AMD EPYC), summing to 15 s.", "r²SCAN+rVV10 single point with band energies, 3 runs (2 atoms, 5×5×5 k-mesh, bands at 32 k-points): 4 to 5 s each on 4 vCPUs (AMD EPYC), summing to 13 s.", "Together these used 1.9 vCPU-minutes."]}}